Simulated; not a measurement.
{"material": "Ti₂Ga on 6H-SiC(0001)", "family": "contacts to silicon carbide", "design": {"semiconductor": "6H-SiC", "face": "(0001)", "contact": "Ti2Ga"}, "name": "Ti₂Ga on 6H-SiC(0001)", "semiconductor": "6H-SiC", "semiconductor_face": "(0001)", "contact": "Ti2Ga", "contact_structure": "relaxed from COD 1522382", "contact_space_group": "P6_3/mmc", "spin": "none, so any magnetic order is left out", "terminating_element": null, "segregated_element": null, "method": "Periodic cells of alternating semiconductor and contact, each with two interfaces and its own orientation of the contact, which takes the strain. The learned potential PET-MAD chose each cell's endings and arrangement. Our DFT code then relaxed all but the semiconductor's middle in r²SCAN (PAW, 480 eV). A barrier joins r²SCAN's Fermi level to the bulk's HSE06 band edges through the electrostatic potential in that middle, with spin–orbit coupling in the valence edge. It is the named face's, and the interface energy is the mean of that face's and the opposite one's. The interface energy is against the bulk semiconductor and the strained contact, whose strain energy is the learned potential's, at the chemical potentials given, which are in the middle of any range that is left free, and against the pure element for any added atoms. That with no reservoir has each cell at the potentials that favour it least, of those that the two crystals allow. A relaxation has settled once its forces are under 0.12 eV/Å and the next step promises under 0.03 eV, or once they are under 0.35 eV/Å and two steps have gained under 0.03 eV.", "check_against_measurements": {"summary": "This method failed its comparison with measurements on such contacts. Against 8 published barriers of cleanly laid or reacted contacts on bare 6H-SiC, it was 0.39 eV off (root mean square), and 0.18 eV too high on average. Seven more, on oxygen-covered 3C-SiC, were 0.71 eV too low. Over all 15, the difference between two contacts was 0.51 eV off, which is worse than the 0.41 eV of predicting none, and had the right sign in only 12 of 23 pairs that differ by 0.2 eV or more. Most compounds, and interface energies, are unchecked. The calculated gaps are 0.11 to 0.14 eV under the measured ones in Hara's thesis (Kyoto University). So these values are this method's, and aren't known to be a real contact's.", "properties": {}}, "notes": ["on this polar face the barrier is rough, as the potential's slope in the semiconductor's middle is followed in a straight line to the face", "every interface is clean and at 0 K; the search lets the outer 3 to 4 Å of each crystal mix, which for a reactive metal can take up most or all of the contact, as that may be only 11 Å thick", "the search is short and can miss the lowest arrangement, and the barriers have no image lowering or band bending", "the k-mesh is shifted to leave out the zone's centre, so states at a band's very edge aren't sampled; a negative barrier means that the Fermi level lies in the band, and its size is rough", "VASP supplied the band edges' small steps from the k-mesh to the true extrema, and the spin–orbit shift", "the search could add or remove outer atoms, so the element that meets the contact needn't be the one that usually ends this face"], "electron_barrier_eV": 0.79, "hole_barrier_eV": 2.11, "hse06_band_gap_eV": 2.91, "interface_energy_J_per_m2": 1.0, "interface_energy_with_no_reservoir_J_per_m2": 1.34, "values_are": "means over the cells", "cells_without_a_result": 0, "barrier_standard_error_eV": 0.19, "barrier_standard_error_is": "from the 0.27 eV by which such a contact's cells usually scatter", "chemical_potentials_against_the_elements_eV": {"Si": -0.36, "C": -0.36, "Ti": -0.35, "Ga": -0.69}, "cells": [{"contact_face": "(10-10)", "contact_strains_percent": [2.5, -2.3], "area_angstrom2": 49.2, "formula": "C54Ga12Si54Ti30", "electron_barrier_eV": 0.76, "hole_barrier_eV": 2.15, "interface_energy_J_per_m2": 0.92, "rough_electron_barrier_at_the_opposite_face_eV": 0.3, "k_mesh": [6, 4, 1], "largest_force_eV_per_angstrom": 0.115, "relaxation_settled": true, "thickest_mixed_layer_angstrom": 0.0, "contact_atoms": 42, "contact_atoms_over_3.6_angstrom_from_the_semiconductors": 29, "structure_from_the_learned_potential": {"lattice_angstrom": [[0.0, 5.329, 0.0], [-9.23, 0.0, 0.0], [-3.874, 2.693, 36.208]], "species": ["Ti", "Ti", "Ga", "Ga", "Ti", "Ga", "Ga", "Ti", "Ti", "Ti", "Ti", "Ti", "Ti", "C", "C", "C", "C", "C", "C", "Si", "Si", "Si", "Si", "Si", "Si", "C", "C", "C", "C", "C", "C", "Si", "Si", "Si", "Si", "Si", "Si", "C", "C", "C", "C", "C", "C", "Si", "Si", "Si", "Si", "Si", "Si", "C", "C", "C", "C", "C", "C", "Si", "Si", "Si", "Si", "Si", "Si", "C", "C", "C", "C", "C", "C", "Si", "Si", "Si", "Si", "Si", "Si", "C", "C", "C", "C", "C", "C", "Si", "Si", "Si", "Si", "Si", "Si", "C", "C", "C", "C", "C", "C", "Si", "Si", "Si", "Si", "Si", "Si", "C", "C", "C", "C", "C", "C", "Si", "Si", "Si", "Si", "Si", "Si", "C", "C", "C", "C", "C", "C", "Si", "Si", "Si", "Si", "Si", "Si", "Ti", "Ti", "Ti", "Ti", "Ti", "Ti", "Ga", "Ga", "Ti", "Ga", "Ga", "Ti", "Ti", "Ti", "Ti", "Ti", "Ti", "Ti", "Ti", "Ga", "Ga", "Ga", "Ga", "Ti", "Ti", "Ti", "Ti", "Ti", "Ti"], "cartesian_positions_angstrom": [[-5.388, 4.09, -14.598], [-0.757, 4.115, -14.626], [-0.244, 1.5, -14.235], [-5.904, 1.479, -14.235], [-3.079, 1.25, -14.043], [-7.69, 4.812, -13.751], [-3.066, 3.848, -13.791], [-7.689, 2.653, -12.141], [-4.633, 2.621, -11.976], [-1.514, 2.625, -11.974], [-0.085, 0.024, -11.872], [-6.066, 0.018, -11.868], [-3.075, -0.022, -11.748], [-7.692, 0.888, -10.44], [-6.155, 3.546, -10.436], [-9.228, 3.548, -10.437], [-1.539, 0.898, -10.374], [-4.614, 0.896, -10.374], [-3.077, 3.544, -10.368], [-7.692, 4.423, -9.765], [-9.212, 1.788, -9.753], [-6.171, 1.787, -9.754], [-4.625, 4.426, -9.72], [-1.528, 4.427, -9.72], [-3.076, 1.791, -9.714], [-7.693, 4.443, -7.886], [-9.227, 1.779, -7.876], [-6.159, 1.779, -7.876], [-4.621, 4.437, -7.858], [-1.534, 4.438, -7.859], [-3.077, 1.772, -7.852], [-7.693, 2.668, -7.232], [-9.226, 0.003, -7.232], [-6.159, 0.003, -7.232], [-4.62, 2.659, -7.222], [-1.535, 2.66, -7.222], [-3.078, 5.325, -7.221], [-6.157, 5.33, -5.351], [-7.693, 2.666, -5.351], [-3.078, 5.326, -5.344], [-4.619, 2.663, -5.345], [0.001, 0.001, -5.351], [-1.538, 2.663, -5.345], [-7.692, 4.441, -4.713], [0.001, 1.776, -4.713], [-4.618, 4.44, -4.713], [-6.156, 1.776, -4.713], [-1.537, 4.44, -4.713], [-3.078, 1.776, -4.712], [-7.692, 4.441, -2.831], [0.0, 1.776, -2.831], [-4.615, 4.441, -2.831], [-6.153, 1.776, -2.831], [-1.538, 4.441, -2.831], [-3.077, 1.776, -2.831], [0.0, 3.553, -2.204], [-1.538, 0.888, -2.204], [-6.153, 3.553, -2.204], [-7.692, 0.888, -2.204], [-3.077, 3.553, -2.204], [-4.615, 0.888, -2.204], [0.0, 3.553, -0.317], [-1.538, 0.888, -0.317], [-6.153, 3.553, -0.317], [-7.692, 0.888, -0.317], [-3.077, 3.553, -0.317], [-4.615, 0.888, -0.317], [-6.153, 5.329, 0.314], [-7.692, 2.664, 0.314], [-3.077, 5.329, 0.314], [-4.615, 2.664, 0.314], [0.0, 0.0, 0.314], [-1.538, 2.664, 0.314], [-6.153, 5.329, 2.206], [-7.692, 2.664, 2.206], [-3.077, 5.329, 2.206], [-4.615, 2.664, 2.206], [0.0, 0.0, 2.206], [-1.538, 2.664, 2.206], [0.0, 3.553, 2.831], [-1.538, 0.888, 2.831], [-6.153, 3.553, 2.831], [-7.692, 0.888, 2.831], [-3.077, 3.553, 2.831], [-4.615, 0.888, 2.831], [0.0, 3.556, 4.726], [-1.539, 0.889, 4.725], [-6.151, 3.554, 4.727], [-7.69, 0.89, 4.725], [-3.078, 3.552, 4.727], [-4.615, 0.888, 4.725], [-7.689, 4.443, 5.344], [-0.0, 1.778, 5.34], [-4.614, 4.443, 5.35], [-6.151, 1.777, 5.346], [-1.541, 4.442, 5.345], [-3.078, 1.775, 5.346], [-9.23, 1.779, 7.238], [-7.686, 4.444, 7.245], [-1.543, 4.443, 7.246], [-6.148, 1.775, 7.246], [-3.08, 1.774, 7.246], [-4.614, 4.442, 7.253], [-1.544, 2.662, 7.854], [-9.23, 5.331, 7.853], [-7.686, 2.662, 7.852], [-4.614, 2.668, 7.869], [-3.082, 5.332, 7.879], [-6.147, 5.332, 7.878], [-9.233, 5.332, 9.749], [-1.556, 2.658, 9.756], [-7.68, 2.658, 9.753], [-4.618, 2.665, 9.777], [-3.094, 5.333, 9.794], [-6.142, 5.332, 9.793], [-7.69, 4.426, 10.334], [-1.544, 4.426, 10.336], [-9.232, 1.798, 10.343], [-3.094, 1.787, 10.404], [-6.142, 1.787, 10.402], [-4.616, 4.421, 10.424], [-9.226, 0.023, 12.148], [-2.917, 0.018, 12.3], [-6.305, 0.016, 12.293], [-1.534, 2.623, 12.354], [-7.691, 2.623, 12.355], [-4.611, 2.721, 12.549], [-9.236, 3.855, 14.177], [-4.613, 4.894, 14.169], [-9.227, 1.253, 14.477], [-2.819, 1.502, 14.706], [-6.404, 1.49, 14.693], [-2.334, 4.119, 15.056], [-6.899, 4.104, 15.028], [-4.644, 0.152, 16.673], [-9.221, -0.011, 16.617], [-4.606, 2.893, 16.418], [-9.271, 2.872, 16.678], [-2.321, 1.502, 17.396], [-6.941, 1.503, 17.363], [-2.358, 4.183, 17.684], [-6.89, 4.13, 17.636], [-4.594, 1.521, 18.959], [-9.288, 1.463, 19.002], [-4.625, 4.164, 19.272], [-9.242, 4.162, 19.278], [-6.908, 0.211, 19.943], [-2.342, 0.231, 20.223], [-6.964, 2.656, 20.004], [-2.31, 2.82, 19.979]]}, "structure_relaxed_in_r2scan": {"lattice_angstrom": [[0.0, 5.329, 0.0], [-9.23, 0.0, 0.0], [-3.876, 2.659, 36.15]], "species": ["Ti", "Ti", "Ga", "Ga", "Ti", "Ga", "Ga", "Ti", "Ti", "Ti", "Ti", "Ti", "Ti", "C", "C", "C", "C", "C", "C", "Si", "Si", "Si", "Si", "Si", "Si", "C", "C", "C", "C", "C", "C", "Si", "Si", "Si", "Si", "Si", "Si", "C", "C", "C", "C", "C", "C", "Si", "Si", "Si", "Si", "Si", "Si", "C", "C", "C", "C", "C", "C", "Si", "Si", "Si", "Si", "Si", "Si", "C", "C", "C", "C", "C", "C", "Si", "Si", "Si", "Si", "Si", "Si", "C", "C", "C", "C", "C", "C", "Si", "Si", "Si", "Si", "Si", "Si", "C", "C", "C", "C", "C", "C", "Si", "Si", "Si", "Si", "Si", "Si", "C", "C", "C", "C", "C", "C", "Si", "Si", "Si", "Si", "Si", "Si", "C", "C", "C", "C", "C", "C", "Si", "Si", "Si", "Si", "Si", "Si", "Ti", "Ti", "Ti", "Ti", "Ti", "Ti", "Ga", "Ga", "Ti", "Ga", "Ga", "Ti", "Ti", "Ti", "Ti", "Ti", "Ti", "Ti", "Ti", "Ga", "Ga", "Ga", "Ga", "Ti", "Ti", "Ti", "Ti", "Ti", "Ti"], "cartesian_positions_angstrom": [[-5.387, 4.132, -14.561], [-0.748, 4.149, -14.601], [-0.202, 1.526, -14.141], [-5.955, 1.516, -14.113], [-3.08, 1.326, -14.04], [-7.689, 4.678, -13.669], [-3.06, 3.911, -13.76], [-7.695, 2.646, -12.019], [-4.602, 2.643, -11.916], [-1.544, 2.639, -11.918], [-0.074, 0.036, -11.827], [-6.08, 0.029, -11.816], [-3.08, 0.018, -11.724], [-7.692, 0.891, -10.403], [-6.163, 3.545, -10.416], [-9.222, 3.546, -10.418], [-1.533, 0.902, -10.353], [-4.621, 0.902, -10.351], [-3.076, 3.545, -10.37], [-7.693, 4.428, -9.771], [-9.216, 1.787, -9.754], [-6.168, 1.788, -9.754], [-4.623, 4.425, -9.741], [-1.53, 4.426, -9.742], [-3.077, 1.793, -9.727], [-7.692, 4.442, -7.881], [-9.227, 1.781, -7.868], [-6.154, 1.78, -7.868], [-4.617, 4.439, -7.865], [-1.534, 4.438, -7.866], [-3.076, 1.775, -7.854], [-7.691, 2.667, -7.237], [-9.226, 0.005, -7.24], [-6.157, 0.004, -7.241], [-4.617, 2.663, -7.23], [-1.535, 2.663, -7.228], [-3.075, 5.328, -7.233], [-6.157, 5.329, -5.348], [-7.69, 2.665, -5.346], [-3.076, 5.33, -5.341], [-4.618, 2.667, -5.341], [0.005, 0.002, -5.347], [-1.535, 2.666, -5.339], [-7.691, 4.438, -4.716], [0.002, 1.777, -4.716], [-4.616, 4.443, -4.716], [-6.154, 1.776, -4.716], [-1.535, 4.443, -4.716], [-3.077, 1.78, -4.716], [-7.692, 4.441, -2.831], [0.0, 1.776, -2.831], [-4.615, 4.441, -2.831], [-6.153, 1.776, -2.831], [-1.538, 4.441, -2.831], [-3.077, 1.776, -2.831], [0.0, 3.553, -2.204], [-1.538, 0.888, -2.204], [-6.153, 3.553, -2.204], [-7.692, 0.888, -2.204], [-3.077, 3.553, -2.204], [-4.615, 0.888, -2.204], [0.0, 3.553, -0.317], [-1.538, 0.888, -0.317], [-6.153, 3.553, -0.317], [-7.692, 0.888, -0.317], [-3.077, 3.553, -0.317], [-4.615, 0.888, -0.317], [-6.153, 5.329, 0.314], [-7.692, 2.664, 0.314], [-3.077, 5.329, 0.314], [-4.615, 2.664, 0.314], [0.0, 0.0, 0.314], [-1.538, 2.664, 0.314], [-6.153, 5.329, 2.206], [-7.692, 2.664, 2.206], [-3.077, 5.329, 2.206], [-4.615, 2.664, 2.206], [0.0, 0.0, 2.206], [-1.538, 2.664, 2.206], [0.0, 3.553, 2.831], [-1.538, 0.888, 2.831], [-6.153, 3.553, 2.831], [-7.692, 0.888, 2.831], [-3.077, 3.553, 2.831], [-4.615, 0.888, 2.831], [-0.002, 3.555, 4.72], [-1.538, 0.89, 4.716], [-6.15, 3.553, 4.719], [-7.692, 0.887, 4.715], [-3.08, 3.552, 4.719], [-4.617, 0.889, 4.715], [-7.689, 4.442, 5.346], [0.0, 1.777, 5.341], [-4.615, 4.445, 5.35], [-6.155, 1.774, 5.343], [-1.543, 4.444, 5.345], [-3.078, 1.774, 5.343], [-9.232, 1.78, 7.227], [-7.689, 4.444, 7.236], [-1.54, 4.447, 7.236], [-6.15, 1.771, 7.229], [-3.078, 1.77, 7.23], [-4.616, 4.443, 7.241], [-1.546, 2.666, 7.848], [-9.229, 5.333, 7.862], [-7.686, 2.663, 7.846], [-4.614, 2.664, 7.853], [-3.082, 5.33, 7.884], [-6.148, 5.332, 7.885], [-9.23, 5.334, 9.748], [-1.552, 2.663, 9.728], [-7.679, 2.664, 9.724], [-4.615, 2.664, 9.728], [-3.089, 5.329, 9.788], [-6.138, 5.33, 9.789], [-7.689, 4.421, 10.356], [-1.541, 4.421, 10.359], [-9.23, 1.809, 10.353], [-3.096, 1.8, 10.408], [-6.137, 1.804, 10.407], [-4.612, 4.4, 10.445], [-9.225, 0.039, 12.151], [-2.943, 0.041, 12.275], [-6.276, 0.04, 12.262], [-1.534, 2.588, 12.37], [-7.705, 2.594, 12.374], [-4.618, 2.672, 12.578], [-9.258, 3.867, 14.199], [-4.617, 4.824, 14.147], [-9.226, 1.274, 14.539], [-2.855, 1.512, 14.676], [-6.369, 1.505, 14.636], [-2.352, 4.126, 15.115], [-6.91, 4.111, 15.051], [-4.638, 0.085, 16.657], [-9.236, -0.061, 16.709], [-4.628, 2.859, 16.491], [-9.262, 2.887, 16.701], [-2.316, 1.454, 17.353], [-6.95, 1.453, 17.277], [-2.373, 4.131, 17.725], [-6.89, 4.098, 17.64], [-4.584, 1.474, 18.938], [-9.3, 1.437, 18.996], [-4.64, 4.123, 19.31], [-9.243, 4.12, 19.364], [-6.927, 0.232, 19.921], [-2.329, 0.208, 20.178], [-6.954, 2.609, 19.933], [-2.319, 2.754, 20.031]]}}, {"contact_face": "(0001)", "contact_strains_percent": [4.4, 4.4], "area_angstrom2": 57.4, "formula": "C65Ga17Si63Ti39", "electron_barrier_eV": 0.82, "hole_barrier_eV": 2.08, "interface_energy_J_per_m2": 1.09, "rough_electron_barrier_at_the_opposite_face_eV": 0.61, "k_mesh": [4, 4, 1], "largest_force_eV_per_angstrom": 0.086, "relaxation_settled": true, "thickest_mixed_layer_angstrom": 1.4, "contact_atoms": 56, "contact_atoms_over_3.6_angstrom_from_the_semiconductors": 34, "structure_from_the_learned_potential": {"lattice_angstrom": [[-1.538, 7.993, 0.0], [-6.153, -5.329, 0.0], [-2.056, 3.023, 39.27]], "species": ["Ga", "Ti", "Ga", "Ti", "Ti", "Ga", "Ga", "Ti", "Ti", "Ti", "Ti", "Ti", "Ti", "C", "C", "C", "C", "C", "C", "C", "Si", "Si", "Si", "Si", "Si", "Si", "Si", "C", "C", "C", "C", "C", "C", "C", "Si", "Si", "Si", "Si", "Si", "Si", "Si", "C", "C", "C", "C", "C", "C", "C", "Si", "Si", "Si", "Si", "Si", "Si", "Si", "C", "C", "C", "C", "C", "C", "C", "Si", "Si", "Si", "Si", "Si", "Si", "Si", "C", "C", "C", "C", "C", "C", "C", "Si", "Si", "Si", "Si", "Si", "Si", "Si", "C", "C", "C", "C", "C", "C", "C", "Si", "Si", "Si", "Si", "Si", "Si", "Si", "C", "C", "C", "C", "C", "C", "C", "Si", "Si", "Si", "Si", "Si", "Si", "Si", "C", "C", "C", "C", "C", "C", "C", "Si", "Si", "Si", "Si", "Si", "Si", "Si", "C", "C", "C", "C", "C", "C", "C", "Si", "Si", "Si", "Si", "Si", "Si", "Si", "Ti", "Ti", "Ti", "Ti", "Ti", "Ga", "Ti", "C", "C", "Ti", "Ti", "Ga", "Ti", "Ga", "Ga", "Ti", "Ti", "Ti", "Ga", "Ga", "Ga", "Ti", "Ti", "Ti", "Ti", "Ti", "Ti", "Ti", "Ti", "Ti", "Ga", "Ga", "Ga", "Ti", "Ti", "Ti", "Ga", "Ga", "Ga", "Ti", "Ti", "Ti", "Ti", "Ti", "Ti"], "cartesian_positions_angstrom": [[-4.788, 5.182, -14.124], [-1.438, 4.097, -14.248], [-6.512, 1.538, -14.029], [-5.85, -3.771, -14.157], [-4.584, -0.331, -14.147], [-2.432, 1.492, -13.975], [-2.703, 5.776, -12.698], [-4.605, 2.589, -12.284], [-7.68, 2.694, -11.886], [-4.689, -2.584, -11.882], [-6.151, 0.011, -11.853], [-1.555, 2.691, -11.815], [-3.019, -0.118, -11.938], [-6.135, 3.566, -10.458], [-4.61, 0.889, -10.429], [-3.08, 3.489, -10.422], [-1.544, 0.87, -10.42], [-6.174, -1.767, -10.396], [-3.125, -1.772, -10.394], [-1.476, 6.259, -10.363], [-4.571, 4.43, -9.805], [-1.588, 4.473, -9.755], [-1.542, -0.937, -9.762], [-6.155, -3.557, -9.738], [-6.104, 1.816, -9.722], [-3.098, 1.755, -9.729], [-4.626, -0.882, -9.704], [-4.614, 4.438, -7.897], [-1.547, 4.441, -7.874], [-1.542, -0.891, -7.876], [-6.152, -3.557, -7.874], [-6.14, 1.788, -7.851], [-3.075, 1.763, -7.856], [-4.629, -0.882, -7.845], [-3.086, 5.327, -7.234], [-4.608, -2.671, -7.237], [-1.541, 2.664, -7.234], [-1.54, 7.988, -7.231], [-6.163, 0.006, -7.223], [-4.606, 2.672, -7.224], [-3.076, -0.005, -7.22], [-4.615, -2.668, -5.352], [-6.158, 0.002, -5.343], [-3.078, -0.003, -5.341], [-4.613, 2.667, -5.343], [-0.003, -0.0, -5.348], [-1.538, 2.665, -5.35], [-3.08, 5.328, -5.349], [-6.153, -3.553, -4.716], [-1.541, 4.441, -4.714], [-4.617, -0.89, -4.715], [-6.154, 1.778, -4.714], [-1.539, -0.89, -4.713], [-3.076, 1.776, -4.714], [-4.615, 4.441, -4.712], [-6.153, -3.553, -2.831], [-1.538, 4.441, -2.831], [-4.615, -0.888, -2.831], [-6.153, 1.776, -2.831], [-1.538, -0.888, -2.831], [-3.077, 1.776, -2.831], [-4.615, 4.441, -2.831], [-1.538, 0.888, -2.204], [-3.077, 3.553, -2.204], [-6.153, -1.776, -2.204], [-1.538, 6.217, -2.204], [-3.077, -1.776, -2.204], [-4.615, 0.888, -2.204], [-6.153, 3.553, -2.204], [-1.538, 0.888, -0.317], [-3.077, 3.553, -0.317], [-6.153, -1.776, -0.317], [-1.538, 6.217, -0.317], [-3.077, -1.776, -0.317], [-4.615, 0.888, -0.317], [-6.153, 3.553, -0.317], [-4.615, -2.664, 0.314], [-6.153, 0.0, 0.314], [-3.077, 0.0, 0.314], [-4.615, 2.664, 0.314], [0.0, 0.0, 0.314], [-1.538, 2.664, 0.314], [-3.077, 5.329, 0.314], [-4.615, -2.664, 2.206], [-6.153, 0.0, 2.206], [-3.077, 0.0, 2.206], [-4.615, 2.664, 2.206], [0.0, 0.0, 2.206], [-1.538, 2.664, 2.206], [-3.077, 5.329, 2.206], [-1.538, 0.888, 2.831], [-3.077, 3.553, 2.831], [-6.153, -1.776, 2.831], [-1.538, 6.217, 2.831], [-3.077, -1.776, 2.831], [-4.615, 0.888, 2.831], [-6.153, 3.553, 2.831], [-1.539, 0.887, 4.725], [-3.075, 3.551, 4.725], [-6.153, -1.776, 4.724], [-1.539, 6.222, 4.726], [-3.076, -1.777, 4.729], [-4.618, 0.886, 4.725], [-6.149, 3.55, 4.723], [-6.149, -3.556, 5.336], [-1.538, 4.446, 5.34], [-4.617, -0.89, 5.348], [-6.153, 1.776, 5.351], [-1.54, -0.887, 5.352], [-3.081, 1.773, 5.342], [-4.612, 4.439, 5.344], [-6.143, -3.555, 7.226], [-3.084, 1.775, 7.238], [-1.539, 4.452, 7.235], [-4.614, 4.442, 7.243], [-4.616, -0.886, 7.251], [-6.153, 1.78, 7.258], [-1.539, -0.885, 7.259], [-1.532, 2.664, 7.815], [-4.613, -2.664, 7.86], [-3.083, 5.325, 7.869], [-7.69, 2.673, 7.872], [-6.153, 0.002, 7.874], [-3.082, 0.003, 7.878], [-4.613, 2.674, 7.871], [-1.523, 2.659, 9.677], [-4.613, -2.669, 9.769], [-3.099, 5.316, 9.782], [-6.153, -0.005, 9.786], [-6.149, -5.316, 9.784], [-4.61, 2.678, 9.785], [-3.088, -0.002, 9.794], [-1.55, 4.406, 10.335], [-3.045, 1.806, 10.352], [-1.538, -0.901, 10.362], [-6.154, -3.523, 10.38], [-6.139, 1.786, 10.381], [-4.624, -0.917, 10.416], [-4.644, 4.444, 10.447], [-6.257, 0.081, 12.255], [-3.06, 0.064, 12.265], [-0.093, -0.058, 12.283], [-2.966, 5.203, 12.34], [-4.449, 2.652, 12.442], [-1.456, 2.506, 12.532], [-4.729, -2.586, 12.703], [-1.592, 6.241, 13.635], [-2.948, 3.447, 13.689], [-1.979, -0.944, 14.487], [-6.256, 2.193, 14.555], [-4.64, -0.036, 14.392], [-1.288, 4.344, 14.591], [-4.485, 4.471, 14.576], [-0.481, 1.409, 14.612], [-4.836, -2.314, 15.89], [-1.786, 6.574, 16.294], [-3.222, 2.083, 15.315], [-5.854, 3.068, 17.138], [-1.222, 3.912, 17.215], [-2.832, -0.518, 17.095], [-3.8, 4.801, 17.206], [-5.353, 0.414, 17.029], [-0.777, 1.271, 17.2], [-4.832, -2.302, 18.505], [-1.772, 6.577, 18.612], [-3.299, 2.142, 18.451], [-5.777, 3.042, 19.81], [-1.29, 3.837, 19.859], [-2.84, -0.446, 19.788], [-3.813, 4.848, 19.895], [-5.381, 0.35, 19.764], [-0.706, 1.236, 19.881], [-4.84, -2.3, 21.188], [-1.745, 6.587, 21.049], [-3.307, 2.144, 21.237], [-5.848, 3.091, 22.52], [-1.224, 3.868, 22.527], [-2.801, -0.548, 22.478], [-3.774, 4.789, 22.663], [-5.295, 0.382, 22.449], [-0.769, 1.238, 22.619], [-4.892, -2.232, 23.851], [-1.67, 6.547, 23.29], [-3.459, 2.182, 24.116]]}, "structure_relaxed_in_r2scan": {"lattice_angstrom": [[-1.538, 7.993, 0.0], [-6.153, -5.329, 0.0], [-2.016, 3.006, 39.272]], "species": ["Ga", "Ti", "Ga", "Ti", "Ti", "Ga", "Ga", "Ti", "Ti", "Ti", "Ti", "Ti", "Ti", "C", "C", "C", "C", "C", "C", "C", "Si", "Si", "Si", "Si", "Si", "Si", "Si", "C", "C", "C", "C", "C", "C", "C", "Si", "Si", "Si", "Si", "Si", "Si", "Si", "C", "C", "C", "C", "C", "C", "C", "Si", "Si", "Si", "Si", "Si", "Si", "Si", "C", "C", "C", "C", "C", "C", "C", "Si", "Si", "Si", "Si", "Si", "Si", "Si", "C", "C", "C", "C", "C", "C", "C", "Si", "Si", "Si", "Si", "Si", "Si", "Si", "C", "C", "C", "C", "C", "C", "C", "Si", "Si", "Si", "Si", "Si", "Si", "Si", "C", "C", "C", "C", "C", "C", "C", "Si", "Si", "Si", "Si", "Si", "Si", "Si", "C", "C", "C", "C", "C", "C", "C", "Si", "Si", "Si", "Si", "Si", "Si", "Si", "C", "C", "C", "C", "C", "C", "C", "Si", "Si", "Si", "Si", "Si", "Si", "Si", "Ti", "Ti", "Ti", "Ti", "Ti", "Ga", "Ti", "C", "C", "Ti", "Ti", "Ga", "Ti", "Ga", "Ga", "Ti", "Ti", "Ti", "Ga", "Ga", "Ga", "Ti", "Ti", "Ti", "Ti", "Ti", "Ti", "Ti", "Ti", "Ti", "Ga", "Ga", "Ga", "Ti", "Ti", "Ti", "Ga", "Ga", "Ga", "Ti", "Ti", "Ti", "Ti", "Ti", "Ti"], "cartesian_positions_angstrom": [[-4.811, 5.254, -14.091], [-1.343, 4.137, -14.195], [-6.518, 1.533, -13.99], [-5.815, -3.782, -14.134], [-4.556, -0.272, -14.138], [-2.428, 1.536, -13.939], [-2.684, 5.79, -12.699], [-4.618, 2.527, -12.206], [-7.696, 2.72, -11.877], [-4.708, -2.584, -11.869], [-6.138, 0.002, -11.837], [-1.562, 2.7, -11.805], [-3.052, -0.104, -11.91], [-6.131, 3.562, -10.451], [-4.606, 0.899, -10.417], [-3.081, 3.498, -10.402], [-1.551, 0.867, -10.4], [-6.179, -1.768, -10.382], [-3.117, -1.783, -10.381], [-1.488, 6.252, -10.354], [-4.576, 4.43, -9.802], [-1.59, 4.478, -9.757], [-1.541, -0.935, -9.772], [-6.158, -3.561, -9.755], [-6.116, 1.811, -9.74], [-3.091, 1.763, -9.734], [-4.621, -0.882, -9.724], [-4.614, 4.436, -7.892], [-1.544, 4.441, -7.874], [-1.541, -0.892, -7.878], [-6.15, -3.558, -7.879], [-6.14, 1.787, -7.859], [-3.074, 1.762, -7.855], [-4.626, -0.882, -7.854], [-3.085, 5.326, -7.241], [-4.608, -2.671, -7.246], [-1.538, 2.662, -7.242], [-1.54, 7.988, -7.242], [-6.161, 0.006, -7.234], [-4.607, 2.67, -7.23], [-3.073, -0.006, -7.229], [-4.614, -2.667, -5.352], [-6.157, 0.001, -5.344], [-3.077, -0.004, -5.341], [-4.611, 2.666, -5.341], [-0.001, -0.001, -5.349], [-1.536, 2.664, -5.349], [-3.078, 5.327, -5.348], [-6.152, -3.554, -4.719], [-1.54, 4.44, -4.717], [-4.617, -0.89, -4.718], [-6.153, 1.778, -4.717], [-1.538, -0.89, -4.716], [-3.075, 1.775, -4.716], [-4.615, 4.441, -4.716], [-6.153, -3.553, -2.831], [-1.538, 4.441, -2.831], [-4.615, -0.888, -2.831], [-6.153, 1.776, -2.831], [-1.538, -0.888, -2.831], [-3.077, 1.776, -2.831], [-4.615, 4.441, -2.831], [-1.538, 0.888, -2.204], [-3.077, 3.553, -2.204], [-6.153, -1.776, -2.204], [-1.538, 6.217, -2.204], [-3.077, -1.776, -2.204], [-4.615, 0.888, -2.204], [-6.153, 3.553, -2.204], [-1.538, 0.888, -0.317], [-3.077, 3.553, -0.317], [-6.153, -1.776, -0.317], [-1.538, 6.217, -0.317], [-3.077, -1.776, -0.317], [-4.615, 0.888, -0.317], [-6.153, 3.553, -0.317], [-4.615, -2.664, 0.314], [-6.153, 0.0, 0.314], [-3.077, 0.0, 0.314], [-4.615, 2.664, 0.314], [0.0, 0.0, 0.314], [-1.538, 2.664, 0.314], [-3.077, 5.329, 0.314], [-4.615, -2.664, 2.206], [-6.153, 0.0, 2.206], [-3.077, 0.0, 2.206], [-4.615, 2.664, 2.206], [0.0, 0.0, 2.206], [-1.538, 2.664, 2.206], [-3.077, 5.329, 2.206], [-1.538, 0.888, 2.831], [-3.077, 3.553, 2.831], [-6.153, -1.776, 2.831], [-1.538, 6.217, 2.831], [-3.077, -1.776, 2.831], [-4.615, 0.888, 2.831], [-6.153, 3.553, 2.831], [-1.543, 0.888, 4.718], [-3.076, 3.553, 4.718], [-6.154, -1.774, 4.718], [-1.541, 6.223, 4.72], [-3.079, -1.774, 4.721], [-4.621, 0.89, 4.718], [-6.153, 3.551, 4.715], [-6.154, -3.555, 5.334], [-1.539, 4.448, 5.342], [-4.617, -0.883, 5.347], [-6.157, 1.778, 5.352], [-1.542, -0.885, 5.352], [-3.084, 1.775, 5.344], [-4.615, 4.44, 5.338], [-6.154, -3.555, 7.212], [-3.088, 1.776, 7.236], [-1.543, 4.452, 7.229], [-4.62, 4.441, 7.22], [-4.619, -0.878, 7.238], [-6.159, 1.781, 7.255], [-1.545, -0.884, 7.251], [-1.537, 2.667, 7.826], [-4.62, -2.661, 7.837], [-3.094, 5.325, 7.864], [-7.699, 2.676, 7.877], [-6.157, 0.0, 7.882], [-3.084, 0.003, 7.887], [-4.619, 2.678, 7.873], [-1.532, 2.664, 9.686], [-4.621, -2.66, 9.704], [-3.115, 5.316, 9.756], [-6.157, -0.009, 9.793], [-6.157, -5.302, 9.782], [-4.618, 2.684, 9.773], [-3.082, -0.0, 9.801], [-1.574, 4.414, 10.342], [-3.057, 1.809, 10.378], [-1.534, -0.913, 10.383], [-6.14, -3.499, 10.397], [-6.147, 1.794, 10.386], [-4.618, -0.942, 10.437], [-4.673, 4.461, 10.461], [-6.28, 0.092, 12.252], [-3.066, 0.042, 12.299], [-0.092, -0.073, 12.298], [-2.96, 5.219, 12.37], [-4.479, 2.652, 12.466], [-1.491, 2.419, 12.576], [-4.736, -2.558, 12.825], [-1.579, 6.242, 13.694], [-2.938, 3.419, 13.689], [-1.989, -0.944, 14.499], [-6.197, 2.215, 14.558], [-4.68, -0.082, 14.384], [-1.305, 4.325, 14.59], [-4.452, 4.456, 14.593], [-0.41, 1.414, 14.632], [-4.787, -2.317, 15.981], [-1.767, 6.581, 16.231], [-3.186, 1.99, 15.227], [-5.873, 3.062, 17.168], [-1.17, 3.944, 17.231], [-2.772, -0.558, 17.15], [-3.757, 4.755, 17.21], [-5.295, 0.429, 17.077], [-0.775, 1.283, 17.217], [-4.796, -2.296, 18.468], [-1.723, 6.565, 18.592], [-3.279, 2.124, 18.55], [-5.782, 3.054, 19.832], [-1.247, 3.849, 19.876], [-2.823, -0.487, 19.842], [-3.777, 4.827, 19.9], [-5.345, 0.367, 19.8], [-0.712, 1.224, 19.901], [-4.822, -2.308, 21.258], [-1.712, 6.566, 21.096], [-3.286, 2.143, 21.205], [-5.868, 3.074, 22.522], [-1.23, 3.885, 22.548], [-2.783, -0.56, 22.549], [-3.796, 4.768, 22.637], [-5.299, 0.381, 22.481], [-0.768, 1.247, 22.62], [-4.919, -2.268, 23.852], [-1.669, 6.56, 23.322], [-3.422, 2.229, 24.166]]}}], "notes_on_the_results": {"notes": ["the search could add or remove atoms at the chemical potentials given, as if from a reservoir, and the interface energy includes what that gained; had the two crystals been their only source, with pure elements left over, the same cells would give 1.34 J/m², or less if those elements reacted in turn"]}, "run_times": ["structure search with the learned potential PET-MAD, 3 runs (150 to 223 atoms): 754 to 1,102 s each on 16 vCPUs (AMD EPYC).", "r²SCAN relaxation in our DFT code, 2 runs (150 to 184 atoms): 165 to 308 s each on 16 vCPUs (AMD EPYC, Intel Xeon).", "r²SCAN single point in our DFT code (150 atoms): 585 s on 16 vCPUs (AMD EPYC).", "r²SCAN single point in our DFT code (184 atoms): 150 s on 16 vCPUs (AMD EPYC)."]}